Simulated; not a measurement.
{"formula": "LaV2Al20", "space_group": "Fd-3m", "property": "the elastic constants, and the bulk, shear and Young's moduli, in a hybrid", "method": {"name": "small strains in a hybrid, starting from the crystal as relaxed in B3LYP", "program": "dft", "run_in": "B3LYP", "in_general": "The crystal is strained slightly along each independent direction, in the hybrid that relaxed it and its own magnetic order. Each cell's atoms are relaxed on a coarse k-mesh, and r²SCAN's change of stress on a fine one corrects for that, except in a magnetic or correlated insulator, or where a strain nearly closes r²SCAN's gap. The moduli are Hill's means at 0 K. The DFT code relaxes the crystal and each strained cell's atoms, and gives the stresses. Our own scripts combine them and fit the constants.", "caveats": ["Those differ slightly, which adds to the error of any difference between the runs, and can by itself fail a check."]}, "caution": "Some of these results are doubtful; see the notes after them.", "values": {"bulk_modulus_in_GPa": 83, "shear_modulus_in_GPa": 52, "Young's_modulus_in_GPa": 129}, "structure": {"origin_choice": 2, "cell": {"a": 14.657}, "sites": [["La", "8a", 0.125, 0.125, 0.125], ["V", "16d", 0.5, 0.5, 0.5], ["Al", "16c", 0, 0, 0], ["Al", "48f", 0.4854, 0.125, 0.125], ["Al", "96g", 0.0586, 0.0586, 0.3255]], "relaxed_in": "B3LYP", "starting_structure": "a measured one from the Crystallography Open Database"}, "notes_on_the_results": {"notes": ["The DFT code strained the relaxed crystal in B3LYP. Its largest moment is 0.05 μB. Its stresses are corrected for a coarse k-mesh by runs of r²SCAN. r²SCAN has next to no gap there, so a second coarse mesh checks that correction. With unscreened exchange a metal's shear constants may be further off.", "Elastic constants in GPa (atoms relaxed under strains of about 2%): C₁₁ = 150, C₁₂ = 49.9, C₄₄ = 52.7.", "A polycrystal, by Hill's mean: bulk modulus 83.4 GPa, shear modulus 51.7 GPa, Young's modulus 129 GPa, Poisson's ratio 0.24.", "With 16 k-points on the coarse mesh in place of 8, the bulk and shear moduli are 83.5 and 54.3 GPa, and single strains' stiffnesses move by up to 6%.", "Held at B3LYP's lattice and not its own, and with its atoms relaxed, r²SCAN gives a bulk modulus of 84.2 GPa and a shear modulus of 59.9 GPa."], "on_the_method": {"caveats": ["The DFT code strained the relaxed crystal in B3LYP. Its largest moment is 0.05 μB. Its stresses are corrected for a coarse k-mesh by runs of r²SCAN.", "r²SCAN has next to no gap there, so a second coarse mesh checks that correction. With unscreened exchange a metal's shear constants may be further off.", "With 16 k-points on the coarse mesh in place of 8, the bulk and shear moduli are 83.5 and 54.3 GPa, and single strains' stiffnesses move by up to 6%."]}}, "run_times": {"this_calculation": ["r²SCAN relaxation in a fixed cell for the elastic constants, 6 runs (46 atoms, 6×6×6 k-mesh, spin-polarised): from 82 s (4 steps) to 13 min (5 steps) on 16 vCPUs, summing to 34 min.", "B3LYP relaxation in a fixed cell for the elastic constants, 2 runs (46 atoms, 2×2×2 k-mesh, spin-polarised, 5 steps): 12 to 17 min each on 16 vCPUs (Intel Xeon).", "B3LYP relaxation in a fixed cell for the elastic constants, 3 runs (46 atoms, 2×2×2 k-mesh, spin-polarised): from 14 min (6 steps) to 34 min (5 steps) on 32 vCPUs, summing to 67 min.", "r²SCAN single point for the elastic constants, 5 runs (46 atoms): from 10 s (2×2×2 k-mesh) to 35 s (2×2×2 k-mesh, spin-polarised) on 4 vCPUs (AMD EPYC), summing to 1.7 min.", "r²SCAN single point for the elastic constants, 2 runs (46 atoms, 16 k-points, spin-polarised): 22 to 31 s each on 16 vCPUs.", "r²SCAN single point for the elastic constants, 4 runs (46 atoms, 6×6×6 k-mesh): from 8 s to 4.3 min (spin-polarised) on 16 vCPUs, summing to 7.5 min.", "B3LYP single point for the elastic constants, 3 runs (46 atoms, 16 k-points): from 2.8 min to 21 min (spin-polarised) on 32 vCPUs, summing to 33 min.", "Together these used 72 vCPU-hours."]}}